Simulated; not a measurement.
{"formula": "Bi2O2(TeO3)", "space_group": "Aem2", "property": "point defect", "of": {"defect": "interstitial O"}, "method": {"name": "r²SCAN+rVV10 supercell at one k-point, searched from several starting structures in PBEsol, corrected for its size, and set against HSE06's band edges", "program": "VASP 6.6.1, with our DFT code for the band edges and the permittivity, and pydefect 0.10.1 for the correction", "known_error": "This sort of defect wasn't checked systematically, but donors' levels deeper than 0.1 eV were 0.4 eV from measured ones on average, and anion vacancies' 0.6 eV; formation energies were 0.5 eV off for Schottky and Frenkel pairs, nearly all in halides, and a like calculation of neutral oxygen vacancies was 0.8 eV off."}, "notes": ["Charges from 0 to −2 were calculated, in a supercell of 96 atoms whose images lie 11.5 Å apart. There, at one mean-value k-point, away from Γ, VASP relaxed nine defect structures with PBEsol, and then, with r²SCAN+rVV10, the best at each charge that the defect held. A relaxation stops, often at its first step in the second functional, once it is predicted to gain under 4 meV more in the first or 8 meV in the second, and that gain is counted. One that runs out of steps may have up to 50 meV left. The size correction (after Kumagai and Oba) uses a static permittivity of 17 to 51 by axis.", "Each charge's spin was chosen in PBEsol, at a k-point that splits degenerate levels, so a higher one may be the true one. Only its likeliest places were calculated, so a lower one may have been missed. Only the nearest neighbours are listed, so longer bonds may be left out. In such a compound of Bi, HSE06's gap may be too wide as well as too narrow, and the levels' depths err with it. The edges' error also passes into the formation energies of charged states, and of those with a shallow or localised carrier.", "The remaining notes are on the crystal's structure and ground state.", "Without spin–orbit coupling, a wide gap in r²SCAN+rVV10 of an oxide of Bi is typically within about 10% of the measured edge of absorption."], "values": {"host_band_gap_eV": 3.14, "stable_charges": [0, -2], "further_charges_may_be_stable": true, "transition_levels": [{"charges": "0/-2", "above_valence_band_eV": 1.88, "below_conduction_band_eV": 1.26}], "formation_energy_with_fermi_level_at_valence_band_top_eV": {"0": 1.34, "-1": 3.39, "-2": 5.11}, "formation_energy_with_fermi_level_in_mid_gap_eV": 1.34, "growth_for_these_energies": {"favours_the_defect": "most", "chemical_potentials_from_elements_at_0_K_eV": {"O": -1.58}, "in_equilibrium_with": ["solid Bi₆Te₂O₁₅", "solid Bi₂O(TeO₃)₂ from the Materials Project"]}, "opposite_growth": {"chemical_potentials_from_elements_at_0_K_eV": {"O": -1.84}, "in_equilibrium_with": ["solid Bi₂O₂Te from the Materials Project"], "adds_to_formation_energy_eV": 0.26}, "capture_of_a_carrier": {"charge_before": -2, "captures": "hole", "zero_phonon_line_eV": 1.72, "relaxation_energy_eV": 0.9, "mean_phonon_energy_meV": 28, "huang_rhys_factor": null, "classical_barrier_to_nonradiative_capture_eV": 0.19, "emission_peak_if_radiative_eV": 0.82, "emission_width_at_300_K_eV": 0.53}}, "structure": {"cell": {"a": 11.542, "b": 16.442, "c": 5.497}, "sites": [["Bi", "4c", 0.1208, 0.25, 0], ["Bi", "4c", 0.3763, 0.25, 0.4822], ["Bi", "8d", 0.1088, 0.085, 0.4682], ["Te", "8d", 0.3685, 0.0797, 0.9602], ["O", "4a", 0, 0, 0.2671], ["O", "4c", 0.2095, 0.25, 0.3492], ["O", "8d", 0.0186, 0.1606, 0.1884], ["O", "8d", 0.2349, 0.0454, 0.1216], ["O", "8d", 0.2965, 0.1593, 0.7682], ["O", "8d", 0.4336, 0.1449, 0.2061]], "relaxed_in": "r²SCAN+rVV10", "starting_structure": "a measured one from the Crystallography Open Database"}, "ground_state": {"method": "r²SCAN+rVV10", "program": "our DFT code", "energy_above_hull_meV_per_atom": 0, "magnetic_order": "none"}, "notes_on_the_results": {"notes": ["Aligned by the mean electrostatic potential, HSE06's valence-band top lies 0.45 eV below r²SCAN+rVV10's, and its conduction-band bottom 0.23 eV above r²SCAN+rVV10's, whose gap is 2.47 eV with the supercell's settings. These values leave out spin–orbit coupling, which narrows the ground state's gap by 0.07 eV. Unless it is said below, a deep level stays put while those edges move, so its depth changes by that edge's shift.", "The level (0/−2) takes more than one electron at once (negative U), and there the charge −1 lies 0.16 eV higher.", "At a charge of −2, it has 2 Te at 2.08 Å. At a charge of 0, it has 1 Te at 1.82 Å.", "From its element at 0 K, whatever else that would form, it costs 1.58 eV less.", "At a charge of −2 the defect can capture a hole from the valence-band top, which frees 1.72 eV. The atoms then move, by 11.2 amu^½ Å in mass-weighted distance, and give 0.90 eV to phonons, so the emission peaks at 0.82 eV. Of that relaxation, 0.23 eV is the correction for the cell's size, mostly for the ions' polarisation beyond it. The motion and its forces are only those within the cell. By the forces that set off that motion, the phonons' mean energy is 28 meV, and so the Huang–Rhys factor is 32. That makes the band 0.37 eV wide at half its height in the cold, and 0.53 eV at 300 K. The two states' parabolas cross 0.19 eV up, which is the classical barrier to capture without light. Any error in HSE06's gap passes into these energies. This capture is at the level (−1/−2), 1.72 eV above the valence-band top and 1.42 eV below the conduction-band bottom. That isn't among the levels above, since the state at a charge of −1 misses being stable by 0.16 eV where it comes nearest. In that state, with one unpaired electron and 69% of the atoms' spin on two O and one Te, it has 2 Te at 1.98 to 2.11 Å. Stiff modes rule the phonons' mean energy, and far softer ones the atoms' motion, so that Huang–Rhys factor can't be trusted. The hole is taken from its band's edge, though by this method it first traps itself in this crystal, by perhaps 0.29 eV, which would lower the zero-phonon line by as much. In our tests in GaN, this method's emission peaks were 0.15 to 0.9 eV too low.", "No run was made at a positive charge, since the search stops where PBEsol shows no level of the defect's own for more holes, so such a state isn't ruled out.", "O₂ is taken as no richer than at 1000 K and 1 bar, and all else is at 0 K. With the Fermi level less than 0.59 eV below the conduction-band bottom its energy is below zero, so it would form until it had pushed the Fermi level back."]}, "run_times": {"this_property": ["Our DFT code, r²SCAN single point (32 atoms, 24 k-points): 40 s on 4 vCPUs (Intel Xeon 6975P-C).", "Our DFT code, r²SCAN single point (32 atoms, 96 k-points): 19 s on 16 vCPUs (AMD EPYC).", "Our DFT code, r²SCAN single point with band energies, 3 runs (32 atoms): from 35 s (48 k-points, bands at 4 k-points) to 1.9 min (24 k-points, bands at 28 k-points) on 4 vCPUs, summing to 3.4 min.", "Our DFT code, HSE06 single point with band energies (32 atoms, 24 k-points, bands at 1 k-point): 2.4 min on 32 vCPUs (AMD EPYC).", "Our DFT code, r²SCAN DFPT Γ-point phonons, permittivity and Born charges with their ground state (32 atoms, 45 k-points, further k-points of its own for the field's response): 11 s on one H100 GPU.", "Our DFT code, r²SCAN DFPT Γ-point phonons with their ground state (32 atoms, 120 k-points): 6.2 min on 16 vCPUs (AMD EPYC).", "pydefect, finite-size charge corrections, 15 runs: 2 to 6 s each on 4 vCPUs, summing to 47 s.", "Its runs, timed or not, include those on the perfect crystal, and any on an element, but not those behind its hull of competing phases."]}}